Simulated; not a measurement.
{"formula": "Cd4BeSe5", "space_group": "I-4", "property": "surface energy and band edges", "of": {"face": "(1 3 2)", "terminations": ["Se, with Cd4BeSe3 at 0.23 Å beneath it as cut", "Se, with Cd4BeSe3 at 0.28 Å beneath it as cut"]}, "method": {"name": "r²SCAN+rVV10 on a slab, with HSE06 for the band edges that are marked so", "program": "dft", "known_error": "In our tests on ten faces, ionisation energies were on average 0.4 eV off in HSE06 and 0.8 in r²SCAN, and up to 1.1 and 1.7 too low (MgO), and seven faces' affinities 0.3 and 0.4 eV off on average, and up to 0.9 and 1.2; the surface energy is untested."}, "notes": ["The cut breaks 6.5 Cd–Se (2.63 to 2.65 Å) and 1.6 Be–Se (2.25 Å) bonds per nm², for the two new faces together.", "The slab's two sides differ, so its energy and stress are their means, and any pair of numbers is in the order of the terminations.", "The slab is bare and stoichiometric. A learned potential (PET-OMat) chose its cut and starting positions, from which r²SCAN+rVV10 relaxed it, with its middle held. A reconstruction may have been missed.", "The remaining notes are on the crystal's structure and ground state.", "The gap in r²SCAN+rVV10 is typically 20 to 30% too narrow, by our tests."], "structure": {"cell": {"a": 9.291, "c": 5.929}, "sites": [["Cd", "8g", 0.1036, 0.2903, 0.4995], ["Be", "2a", 0, 0, 0], ["Se", "2c", 0, 0.5, 0.25], ["Se", "8g", 0.085, 0.8198, 0.7844]], "relaxed_in": "r²SCAN+rVV10", "starting_structure": "a calculated one, made by putting other elements into a structure from the Materials Project or the Crystallography Open Database and relaxing it with the learned potential PET-OMat", "slab": {"atoms": 80, "thickness_A": 16.7, "surface_cell": {"a": 7.21, "b": 17.17, "gamma": 97.8}}}, "values": {"mean_surface_energy_J_per_m2": 0.5, "ionisation_energy_eV": [6.05, 6.03], "electron_affinity_eV": [4.57, 4.55], "ionisation_energy_hse06_eV": [6.31, 6.3], "electron_affinity_hse06_eV": [4.34, 4.33], "mean_tensile_surface_stress_averaged_over_directions_N_per_m": 0.3, "outer_atoms_move_out_from_slab_middle_A": [{"Se": 0.12}, {"Se": 0.12}]}, "ground_state": {"method": "r²SCAN+rVV10", "program": "dft", "energy_above_hull_meV_per_atom": 15, "magnetic_order": "none"}, "run_times": {"this_property": ["The learned potential PET-OMat, first guess at the structure, which DFT may not use (10 atoms): 8 s on 4 vCPUs (Intel Xeon).", "The learned potential PET-OMat, screening and relaxations of candidate slabs, 4 runs (at most 128 atoms): from 49 s (1 face) to 5.5 min (15 faces) on 16 vCPUs (AMD EPYC), summing to 9.0 min.", "r²SCAN+rVV10 relaxation in a fixed cell, 2 runs (50 atoms, 3 k-points, cell with vacuum, 4 steps): 5 s each on one H100 GPU.", "r²SCAN+rVV10 relaxation in a fixed cell, 4 runs (cell with vacuum): from 39 s (60 atoms, 6 k-points, 6 steps) to 3.0 min (40 atoms, 6 k-points, 22 steps) on 16 vCPUs, summing to 5.6 min.", "r²SCAN+rVV10 single point, 6 runs: from 15 s (10 atoms, 45 k-points) to 3.0 min (50 atoms, 4 k-points, cell with vacuum) on 4 vCPUs, summing to 6.0 min.", "r²SCAN+rVV10 single point, 13 runs: from 9 s (50 atoms, 2 k-points, cell with vacuum) to 2.0 min (50 atoms, 64 k-points, cell with vacuum) on 16 vCPUs, summing to 11 min.", "r²SCAN+rVV10 single point with band energies, 3 runs (cell with vacuum): from 3.1 min (80 atoms, 4 k-points, bands at 13 k-points) to 3.8 min (80 atoms, 6 k-points, bands at 17 k-points) on 16 vCPUs (Intel Xeon), summing to 10 min.", "r²SCAN+rVV10 single point with band energies, 2 runs (10 atoms, bands at 1 k-point): 13 s (45 k-points) and 19 s (81 k-points) on 4 vCPUs (Intel Xeon).", "HSE06 single point, 4 runs: from 21 s (10 atoms, 81 k-points) to 3.8 min (50 atoms, 2 k-points, cell with vacuum) on 16 vCPUs, summing to 6.9 min.", "Together these used 12 vCPU-hours and 10 s of an H100.", "These runs were for 5 cuts of its faces together."]}}